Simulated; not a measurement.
{"formula": "La2MgAg3Sn4", "space_group": "P-4m2", "property": "relaxed structure and formation energy", "method": {"name": "r²SCAN", "program": "dft", "known_error": "On alloys and other crystals with few anions or none in our tests, it missed measured formation enthalpies by 0.05 eV per atom and volumes by 1.5% on average. Its competing phases and elements may have used any of our builds. Put on one zero, their energies agreed within 0.13 meV per atom in nine of ten, but about one magnetic run in fifty ended in another state."}, "notes": ["A learned potential took the relaxation's first steps, and DFT finished it. No distortion of lower symmetry was looked for, except any that an order of spins or orbitals brings, so the crystal may be unstable against one.", "The values with spin–orbit coupling rest on a further run, with no atom moved. All the others leave it out.", "The hull is built from a list of measured and predicted phases of these elements, in the same method. Most of those were relaxed by a learned potential and then loosely by DFT, which in a few left the potential's cell as it was.", "In our tests the cohesive energies of 22 transition metals missed by 0.4 eV per atom on average, and a compound carries its elements' errors in proportion.", "The states at the Fermi level are averaged over about 0.1 eV.", "A label such as Ag1 counts that element's sites, in the structure's order.", "The formation energy is relative to double hcp La, hcp Mg, fcc Ag and grey Sn.", "Our list of phases has no other structure of this formula, so none was compared.", "r²SCAN puts grey tin, the reference for Sn, about 0.1 eV per atom too far below white tin, the metal (against the real difference in Mehl et al., arXiv:2010.07168). So a metal's formation energy can be about 0.1 eV too high for each Sn atom, as our fit to measured intermetallics also finds, with a wide scatter. That changes its energy above the hull only where elemental Sn is a competing phase."], "structure": {"cell": {"a": 4.559, "c": 12.048}, "sites": [["La", "2g", 0, 0.5, 0.2519], ["Mg", "1a", 0, 0, 0], ["Ag", "1b", 0.5, 0.5, 0], ["Ag", "2g", 0, 0.5, 0.6378], ["Sn", "1c", 0.5, 0.5, 0.5], ["Sn", "1d", 0, 0, 0.5], ["Sn", "2g", 0, 0.5, 0.8582]], "relaxed_in": "r²SCAN", "before_relaxation": {"source": "a calculated one from the Alexandria database", "space_group": "P-4m2", "cell": {"a": 4.573, "c": 12.136}, "sites": [["La", "2g", 0, 0.5, 0.251], ["Mg", "1a", 0, 0, 0], ["Ag", "1b", 0.5, 0.5, 0], ["Ag", "2g", 0, 0.5, 0.6389], ["Sn", "1c", 0.5, 0.5, 0.5], ["Sn", "1d", 0, 0, 0.5], ["Sn", "2g", 0, 0.5, 0.8586]]}}, "values": {"formation_energy_eV_per_atom": -0.494, "energy_above_hull_meV_per_atom": 21, "cohesive_energy_eV_per_atom": 3.62, "band_gap_eV": 0.0, "states_at_fermi_level_per_eV_per_atom": 0.32, "unenhanced_sommerfeld_coefficient_mJ_per_K2_per_mol_of_atoms": 0.75, "density_g_per_cm3": 7.3, "volume_Å3_per_atom": 25.04, "magnetic_order": "none", "formation_energy_with_spin_orbit_eV_per_atom": -0.495, "band_gap_with_spin_orbit_eV": 0.0, "states_at_fermi_level_with_spin_orbit_per_eV_per_atom": 0.32, "dimensions_of_bonding": 3, "is_polar": false, "nearest_neighbours_Å": {"Ag–Sn": 2.66, "Mg–Sn": 2.85, "La–Sn": 3.49}, "neighbours": {"La": "8 Sn (4 at 3.49 and 4 at 3.76 Å), 6 Ag (4 at 3.49 and 2 at 3.80 Å) and 2 Mg at 3.80 Å", "Mg": "4 Sn at 2.85 Å, 4 Ag at 3.22 Å and 4 La at 3.80 Å", "Ag1": "4 Sn at 2.85 Å, 4 Mg at 3.22 Å and 4 La at 3.80 Å", "Ag2": "5 Sn (1 at 2.66 and 4 at 2.82 Å) and 4 La at 3.49 Å", "Sn1 and Sn2": "4 Ag at 2.82 Å, 4 Sn at 3.22 Å and 4 La at 3.76 Å [distorted cuboctahedron]", "Sn3": "3 Ag (1 at 2.66 and 2 at 2.85 Å), 2 Mg at 2.85 Å and 4 La at 3.49 Å"}, "lowest_mixture_of_other_formulas": [{"formula": "La3Ag4Sn4", "space_group": "Immm", "share_of_atoms": 0.579, "formation_energy_eV_per_atom": -0.645, "structure_is_from": "the Materials Project"}, {"formula": "La2Ag3Sn6", "space_group": "Cmcm", "share_of_atoms": 0.232, "formation_energy_eV_per_atom": -0.433, "structure_is_by_analogy": true}, {"formula": "Mg2Sn", "space_group": "Fm-3m", "share_of_atoms": 0.111, "formation_energy_eV_per_atom": -0.26, "structure_is_from": "the Materials Project"}, {"formula": "MgAgSn", "space_group": "F-43m", "share_of_atoms": 0.079, "formation_energy_eV_per_atom": -0.153, "structure_is_by_analogy": true}], "energy_above_that_mixture_meV_per_atom": 21}, "notes_on_the_results": {"notes": ["No lower state came from starting with parallel spins."]}, "run_times": {"relaxation_and_ground_state": ["The learned potential PET-MAD, first guess at the structure, which DFT may not use (10 atoms): 14 s on 4 vCPUs (AMD EPYC).", "r²SCAN single point, 5 runs (10 atoms): from 12 s (128 k-points, light settings) to 34 s (384 k-points) on 4 vCPUs (AMD EPYC), summing to 1.7 min.", "r²SCAN relaxation (10 atoms, 144 k-points, 6 steps): 33 s on 4 vCPUs (AMD EPYC).", "r²SCAN single point with band energies (10 atoms, 196 k-points, bands at 93 k-points): 14 s on 16 vCPUs (AMD EPYC).", "r²SCAN single point with density of states (10 atoms, 147 k-points, 1,176-point k-mesh for the density of states): 18 s on 16 vCPUs (AMD EPYC).", "r²SCAN+SOC single point with density of states (10 atoms, 147 k-points, 1,176-point k-mesh for the density of states): 43 s on 16 vCPUs (AMD EPYC).", "Together these used 30 vCPU-minutes."]}}